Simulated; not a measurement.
{"formula": "TlMgAsO4·6H2O", "space_group": "Pmn2_1", "property": "infrared spectrum", "method": {"name": "r²SCAN+rVV10, from the harmonic vibrations at Γ and the Born charges, with the response to a field in r²SCAN", "program": "dft", "known_error": "In our tests of r²SCAN on 200 measured infrared and Raman lines of 41 crystals, half of the frequencies were within 1.6% and nine in ten within 7%, soft ones worst, but no intensity was compared with a measurement."}, "notes": ["By symmetry, the optical modes are 33A2, seen in Raman spectra alone; and 41A1 + 32B1 + 41B2, seen in both Raman and infrared spectra.", "Only a few kinds of bond are examined in naming a mode's motion, so it may also stretch others.", "The lines are at their harmonic, transverse frequencies, and a negative one is imaginary. Stability away from Γ wasn't calculated. Intensities are areas, averaged over directions and for a mole of the formula as it's written. A relative one has the largest as 100, and is null where symmetry forbids the line. Brackets give the direction of the field that is absorbed. Only the main shares of the kinetic energy are given.", "The values leave out spin–orbit coupling.", "The remaining notes are on the crystal's structure and ground state.", "The gap in r²SCAN+rVV10 is typically 20 to 30% too narrow, by our tests.", "With spin–orbit coupling a gap in r²SCAN+rVV10 is usually too narrow, so it needn't be nearer the real one than the gap without."], "caution": "Some of these results are doubtful; see the notes after them.", "structure": {"cell": {"a": 6.921, "b": 6.157, "c": 11.236}, "sites": [["Tl", "2a", 0, 0.1324, -0.0014], ["Mg", "2a", 0, 0.1169, 0.6564], ["H", "2a", 0, 0.6674, 0.6252], ["H", "2a", 0, 0.7771, 0.4967], ["H", "4b", 0.1148, 0.4952, 0.7736], ["H", "4b", 0.1774, 0.6901, 0.0835], ["H", "4b", 0.1799, 0.8934, 0.3052], ["H", "4b", 0.204, 0.2812, 0.465], ["H", "4b", 0.2417, 0.8669, 0.7891], ["As", "2a", 0, 0.5115, 0.2854], ["O", "2a", 0, 0.4312, 0.7324], ["O", "2a", 0, 0.5431, 0.1366], ["O", "2a", 0, 0.7589, 0.3524], ["O", "2a", 0, 0.8068, 0.5839], ["O", "4b", 0.2013, 0.3791, 0.33], ["O", "4b", 0.2042, 0.0216, 0.7792], ["O", "4b", 0.2234, 0.2149, 0.5449]], "relaxed_in": "r²SCAN+rVV10", "starting_structure": "a calculated one from the Materials Project"}, "values": {"infrared_active_lines": 114, "strongest_line_cm-1": 3113, "its_intensity_km_per_mol": 5390, "total_intensity_km_per_mol": 36716, "highest_polar_longitudinal_frequency_cm-1": 3539, "lines": [{"frequency_cm-1": -17, "symmetry": "A2", "relative_intensity": null, "raman_active": true, "kinetic_energy": "O 54%, Tl 25%"}, {"frequency_cm-1": 27, "symmetry": "B1 (∥ a)", "relative_intensity": 0, "raman_active": true, "kinetic_energy": "Tl 50%, O 37%"}, {"frequency_cm-1": 29, "symmetry": "A2", "relative_intensity": null, "raman_active": true, "kinetic_energy": "Tl 72%, O 18%"}, {"frequency_cm-1": 31, "symmetry": "A1 (∥ c)", "relative_intensity": 0, "raman_active": true, "kinetic_energy": "Tl 83%"}, {"frequency_cm-1": 34, "symmetry": "B2 (∥ b)", "relative_intensity": 0, "raman_active": true, "kinetic_energy": "Tl 80%"}, {"frequency_cm-1": 47, "symmetry": "A1 (∥ c)", "relative_intensity": 0, "raman_active": true, "kinetic_energy": "Tl 53%, O 29%"}, {"frequency_cm-1": 52, "symmetry": "B2 (∥ b)", "relative_intensity": 0, "raman_active": true, "kinetic_energy": "Tl 69%, O 17%"}, {"frequency_cm-1": 59, "symmetry": "A1 (∥ c)", "relative_intensity": 0, "raman_active": true, "kinetic_energy": "O 48%, As 24%, Tl 19%"}, {"frequency_cm-1": 78, "symmetry": "A2", "relative_intensity": null, "raman_active": true, "kinetic_energy": "O 83%", "motion": "shifts H₂O groups"}, {"frequency_cm-1": 80, "symmetry": "B1 (∥ a)", "relative_intensity": 0, "raman_active": true, "kinetic_energy": "O 87%", "motion": "shifts H₂O groups"}, {"frequency_cm-1": 87, "symmetry": "B2 (∥ b)", "relative_intensity": 0, "raman_active": true, "kinetic_energy": "O 53%, As 36%", "motion": "shifts AsO₄ groups"}, {"frequency_cm-1": 97, "symmetry": "B1 (∥ a)", "relative_intensity": 0, "raman_active": true, "kinetic_energy": "O 82%"}, {"frequency_cm-1": 102, "symmetry": "A1 (∥ c)", "relative_intensity": 0, "raman_active": true, "kinetic_energy": "O 91%", "motion": "turns AsO₄ groups"}, {"frequency_cm-1": 109, "symmetry": "A2", "relative_intensity": null, "raman_active": true, "kinetic_energy": "O 88%", "motion": "shifts H₂O groups"}, {"frequency_cm-1": 114, "symmetry": "B2 (∥ b)", "relative_intensity": 0, "raman_active": true, "kinetic_energy": "O 92%", "motion": "shifts H₂O groups"}, {"frequency_cm-1": 126, "symmetry": "A1 (∥ c)", "relative_intensity": 0, "raman_active": true, "kinetic_energy": "O 71%, As 17%", "motion": "shifts H₂O groups"}, {"frequency_cm-1": 128, "symmetry": "A2", "relative_intensity": null, "raman_active": true, "kinetic_energy": "O 86%"}, {"frequency_cm-1": 134, "symmetry": "B1 (∥ a)", "relative_intensity": 0, "raman_active": true, "kinetic_energy": "O 93%"}, {"frequency_cm-1": 145, "symmetry": "B2 (∥ b)", "relative_intensity": 0, "raman_active": true, "kinetic_energy": "O 85%", "motion": "shifts H₂O groups"}, {"frequency_cm-1": 145, "symmetry": "A1 (∥ c)", "relative_intensity": 0, "raman_active": true, "kinetic_energy": "O 66%, As 19%"}, {"frequency_cm-1": 151, "symmetry": "B1 (∥ a)", "relative_intensity": 0, "raman_active": true, "kinetic_energy": "O 87%", "motion": "shifts H₂O groups"}, {"frequency_cm-1": 161, "symmetry": "A1 (∥ c)", "relative_intensity": 0, "raman_active": true, "kinetic_energy": "O 67%, Mg 21%", "motion": "shifts H₂O groups"}, {"frequency_cm-1": 161, "symmetry": "A2", "relative_intensity": null, "raman_active": true, "kinetic_energy": "O 87%", "motion": "shifts H₂O groups"}, {"frequency_cm-1": 168, "symmetry": "B2 (∥ b)", "relative_intensity": 0, "raman_active": true, "kinetic_energy": "O 66%, Mg 22%"}, {"frequency_cm-1": 178, "symmetry": "A2", "relative_intensity": null, "raman_active": true, "kinetic_energy": "O 90%", "motion": "shifts H₂O groups"}, {"frequency_cm-1": 181, "symmetry": "B1 (∥ a)", "relative_intensity": 0, "raman_active": true, "kinetic_energy": "O 91%", "motion": "shifts H₂O groups"}, {"frequency_cm-1": 183, "symmetry": "B2 (∥ b)", "relative_intensity": 1, "raman_active": true, "kinetic_energy": "O 51%, As 26%, Mg 19%"}, {"frequency_cm-1": 211, "symmetry": "B1 (∥ a)", "relative_intensity": 3, "raman_active": true, "kinetic_energy": "O 72%, Mg 19%", "motion": "shifts H₂O groups"}, {"frequency_cm-1": 212, "symmetry": "A2", "relative_intensity": null, "raman_active": true, "kinetic_energy": "O 92%", "motion": "shifts H₂O groups"}, {"frequency_cm-1": 222, "symmetry": "B1 (∥ a)", "relative_intensity": 0, "raman_active": true, "kinetic_energy": "O 81%", "motion": "shifts H₂O groups"}, {"frequency_cm-1": 223, "symmetry": "B2 (∥ b)", "relative_intensity": 0, "raman_active": true, "kinetic_energy": "O 85%", "motion": "shifts H₂O groups"}, {"frequency_cm-1": 230, "symmetry": "B2 (∥ b)", "relative_intensity": 2, "raman_active": true, "kinetic_energy": "O 84%", "motion": "shifts H₂O groups"}, {"frequency_cm-1": 230, "symmetry": "A1 (∥ c)", "relative_intensity": 2, "raman_active": true, "kinetic_energy": "O 69%, Mg 23%", "motion": "shifts H₂O groups"}, {"frequency_cm-1": 231, "symmetry": "A1 (∥ c)", "relative_intensity": 1, "raman_active": true, "kinetic_energy": "O 85%", "motion": "shifts H₂O groups"}, {"frequency_cm-1": 243, "symmetry": "A2", "relative_intensity": null, "raman_active": true, "kinetic_energy": "O 65%, Mg 23%"}, {"frequency_cm-1": 250, "symmetry": "A1 (∥ c)", "relative_intensity": 0, "raman_active": true, "kinetic_energy": "O 84%", "motion": "shifts H₂O groups"}, {"frequency_cm-1": 252, "symmetry": "B2 (∥ b)", "relative_intensity": 0, "raman_active": true, "kinetic_energy": "O 71%, Mg 22%", "motion": "shifts H₂O groups"}, {"frequency_cm-1": 259, "symmetry": "A2", "relative_intensity": null, "raman_active": true, "kinetic_energy": "O 83%", "motion": "shifts H₂O groups"}, {"frequency_cm-1": 272, "symmetry": "A1 (∥ c)", "relative_intensity": 1, "raman_active": true, "kinetic_energy": "O 91%", "motion": "shifts H₂O groups"}, {"frequency_cm-1": 274, "symmetry": "B2 (∥ b)", "relative_intensity": 0, "raman_active": true, "kinetic_energy": "O 86%", "motion": "shifts H₂O groups"}, {"frequency_cm-1": 281, "symmetry": "B1 (∥ a)", "relative_intensity": 0, "raman_active": true, "kinetic_energy": "O 89%", "motion": "shifts H₂O groups"}, {"frequency_cm-1": 296, "symmetry": "A1 (∥ c)", "relative_intensity": 2, "raman_active": true, "kinetic_energy": "O 87%", "motion": "shifts H₂O groups"}, {"frequency_cm-1": 312, "symmetry": "B2 (∥ b)", "relative_intensity": 2, "raman_active": true, "kinetic_energy": "O 88%", "motion": "shifts H₂O groups"}, {"frequency_cm-1": 313, "symmetry": "B1 (∥ a)", "relative_intensity": 5, "raman_active": true, "kinetic_energy": "O 89%", "motion": "shifts H₂O groups"}, {"frequency_cm-1": 315, "symmetry": "A2", "relative_intensity": null, "raman_active": true, "kinetic_energy": "O 82%", "motion": "shifts H₂O groups"}, {"frequency_cm-1": 324, "symmetry": "B1 (∥ a)", "relative_intensity": 0, "raman_active": true, "kinetic_energy": "O 81%"}, {"frequency_cm-1": 324, "symmetry": "B2 (∥ b)", "relative_intensity": 0, "raman_active": true, "kinetic_energy": "O 81%", "motion": "shifts H₂O groups"}, {"frequency_cm-1": 331, "symmetry": "A1 (∥ c)", "relative_intensity": 0, "raman_active": true, "kinetic_energy": "O 89%", "motion": "shifts H₂O groups"}, {"frequency_cm-1": 357, "symmetry": "B2 (∥ b)", "relative_intensity": 0, "raman_active": true, "kinetic_energy": "O 84%"}, {"frequency_cm-1": 358, "symmetry": "A2", "relative_intensity": null, "raman_active": true, "kinetic_energy": "O 94%", "motion": "bends AsO₄ groups"}, {"frequency_cm-1": 364, "symmetry": "A1 (∥ c)", "relative_intensity": 1, "raman_active": true, "kinetic_energy": "O 65%, Mg 17%"}, {"frequency_cm-1": 375, "symmetry": "B2 (∥ b)", "relative_intensity": 0, "raman_active": true, "kinetic_energy": "O 80%", "motion": "shifts H₂O groups"}, {"frequency_cm-1": 378, "symmetry": "A1 (∥ c)", "relative_intensity": 2, "raman_active": true, "kinetic_energy": "O 60%, Mg 18%, As 18%", "motion": "bends AsO₄ groups"}, {"frequency_cm-1": 380, "symmetry": "A2", "relative_intensity": null, "raman_active": true, "kinetic_energy": "O 89%"}, {"frequency_cm-1": 396, "symmetry": "B2 (∥ b)", "relative_intensity": 4, "raman_active": true, "kinetic_energy": "O 71%, As 19%", "motion": "bends AsO₄ groups"}, {"frequency_cm-1": 397, "symmetry": "A1 (∥ c)", "relative_intensity": 0, "raman_active": true, "kinetic_energy": "O 77%", "motion": "shifts H₂O groups"}, {"frequency_cm-1": 406, "symmetry": "B1 (∥ a)", "relative_intensity": 3, "raman_active": true, "kinetic_energy": "O 85%", "motion": "bends AsO₄ groups"}, {"frequency_cm-1": 412, "symmetry": "B1 (∥ a)", "relative_intensity": 4, "raman_active": true, "kinetic_energy": "O 76%"}, {"frequency_cm-1": 421, "symmetry": "A1 (∥ c)", "relative_intensity": 0, "raman_active": true, "kinetic_energy": "O 78%", "motion": "stretches Mg–O"}, {"frequency_cm-1": 423, "symmetry": "A2", "relative_intensity": null, "raman_active": true, "kinetic_energy": "O 76%", "motion": "bends AsO₄ groups"}, {"frequency_cm-1": 424, "symmetry": "B2 (∥ b)", "relative_intensity": 0, "raman_active": true, "kinetic_energy": "O 56%, Mg 37%", "motion": "stretches Mg–O"}, {"frequency_cm-1": 457, "symmetry": "A1 (∥ c)", "relative_intensity": 1, "raman_active": true, "kinetic_energy": "O 81%", "motion": "stretches Mg–O"}, {"frequency_cm-1": 471, "symmetry": "B2 (∥ b)", "relative_intensity": 1, "raman_active": true, "kinetic_energy": "O 83%"}, {"frequency_cm-1": 479, "symmetry": "A2", "relative_intensity": null, "raman_active": true, "kinetic_energy": "O 58%, Mg 34%", "motion": "stretches Mg–O"}, {"frequency_cm-1": 482, "symmetry": "A1 (∥ c)", "relative_intensity": 0, "raman_active": true, "kinetic_energy": "O 67%, Mg 24%", "motion": "stretches Mg–O"}, {"frequency_cm-1": 483, "symmetry": "B1 (∥ a)", "relative_intensity": 0, "raman_active": true, "kinetic_energy": "O 63%, Mg 29%", "motion": "stretches Mg–O"}, {"frequency_cm-1": 484, "symmetry": "B2 (∥ b)", "relative_intensity": 0, "raman_active": true, "kinetic_energy": "O 69%, Mg 26%", "motion": "stretches Mg–O"}, {"frequency_cm-1": 559, "symmetry": "B1 (∥ a)", "relative_intensity": 2, "raman_active": true, "kinetic_energy": "H 96%", "motion": "turns H₂O groups"}, {"frequency_cm-1": 562, "symmetry": "A2", "relative_intensity": null, "raman_active": true, "kinetic_energy": "H 96%", "motion": "turns H₂O groups"}, {"frequency_cm-1": 735, "symmetry": "A2", "relative_intensity": null, "raman_active": true, "kinetic_energy": "H 96%", "motion": "turns H₂O groups"}, {"frequency_cm-1": 741, "symmetry": "B1 (∥ a)", "relative_intensity": 1, "raman_active": true, "kinetic_energy": "H 96%", "motion": "turns H₂O groups"}, {"frequency_cm-1": 750, "symmetry": "B2 (∥ b)", "relative_intensity": 3, "raman_active": true, "kinetic_energy": "H 90%", "motion": "turns H₂O groups"}, {"frequency_cm-1": 751, "symmetry": "A1 (∥ c)", "relative_intensity": 4, "raman_active": true, "kinetic_energy": "H 44%, O 43%"}, {"frequency_cm-1": 757, "symmetry": "A1 (∥ c)", "relative_intensity": 0, "raman_active": true, "kinetic_energy": "H 89%", "motion": "turns H₂O groups"}, {"frequency_cm-1": 757, "symmetry": "B2 (∥ b)", "relative_intensity": 2, "raman_active": true, "kinetic_energy": "O 53%, H 32%", "motion": "stretches As–O antisymmetrically"}, {"frequency_cm-1": 775, "symmetry": "B1 (∥ a)", "relative_intensity": 2, "raman_active": true, "kinetic_energy": "H 94%", "motion": "turns H₂O groups"}, {"frequency_cm-1": 775, "symmetry": "A2", "relative_intensity": null, "raman_active": true, "kinetic_energy": "H 94%", "motion": "turns H₂O groups"}, {"frequency_cm-1": 782, "symmetry": "A1 (∥ c)", "relative_intensity": 2, "raman_active": true, "kinetic_energy": "H 61%, O 33%", "motion": "turns H₂O groups"}, {"frequency_cm-1": 786, "symmetry": "B1 (∥ a)", "relative_intensity": 5, "raman_active": true, "kinetic_energy": "O 60%, H 22%, As 18%", "motion": "stretches As–O antisymmetrically"}, {"frequency_cm-1": 789, "symmetry": "A2", "relative_intensity": null, "raman_active": true, "kinetic_energy": "O 61%, H 21%, As 18%", "motion": "stretches As–O antisymmetrically"}, {"frequency_cm-1": 797, "symmetry": "B2 (∥ b)", "relative_intensity": 4, "raman_active": true, "kinetic_energy": "H 58%, O 33%", "motion": "turns H₂O groups"}, {"frequency_cm-1": 798, "symmetry": "A1 (∥ c)", "relative_intensity": 13, "raman_active": true, "kinetic_energy": "O 71%, As 18%", "motion": "stretches As–O antisymmetrically"}, {"frequency_cm-1": 809, "symmetry": "B2 (∥ b)", "relative_intensity": 3, "raman_active": true, "kinetic_energy": "O 77%, H 20%", "motion": "stretches As–O"}, {"frequency_cm-1": 813, "symmetry": "A1 (∥ c)", "relative_intensity": 4, "raman_active": true, "kinetic_energy": "O 77%, H 19%", "motion": "stretches As–O"}, {"frequency_cm-1": 816, "symmetry": "A2", "relative_intensity": null, "raman_active": true, "kinetic_energy": "H 94%", "motion": "turns H₂O groups"}, {"frequency_cm-1": 817, "symmetry": "B1 (∥ a)", "relative_intensity": 5, "raman_active": true, "kinetic_energy": "H 88%", "motion": "turns H₂O groups"}, {"frequency_cm-1": 822, "symmetry": "B2 (∥ b)", "relative_intensity": 0, "raman_active": true, "kinetic_energy": "O 55%, H 35%", "motion": "stretches As–O antisymmetrically"}, {"frequency_cm-1": 831, "symmetry": "B1 (∥ a)", "relative_intensity": 4, "raman_active": true, "kinetic_energy": "H 97%", "motion": "turns H₂O groups"}, {"frequency_cm-1": 838, "symmetry": "A2", "relative_intensity": null, "raman_active": true, "kinetic_energy": "H 97%", "motion": "turns H₂O groups"}, {"frequency_cm-1": 842, "symmetry": "A1 (∥ c)", "relative_intensity": 0, "raman_active": true, "kinetic_energy": "H 78%, O 22%", "motion": "turns H₂O groups"}, {"frequency_cm-1": 845, "symmetry": "B2 (∥ b)", "relative_intensity": 4, "raman_active": true, "kinetic_energy": "H 75%, O 22%", "motion": "turns H₂O groups"}, {"frequency_cm-1": 850, "symmetry": "A2", "relative_intensity": null, "raman_active": true, "kinetic_energy": "H 92%", "motion": "turns H₂O groups"}, {"frequency_cm-1": 852, "symmetry": "B1 (∥ a)", "relative_intensity": 0, "raman_active": true, "kinetic_energy": "H 96%", "motion": "turns H₂O groups"}, {"frequency_cm-1": 876, "symmetry": "A1 (∥ c)", "relative_intensity": 0, "raman_active": true, "kinetic_energy": "H 89%", "motion": "turns H₂O groups"}, {"frequency_cm-1": 889, "symmetry": "B2 (∥ b)", "relative_intensity": 0, "raman_active": true, "kinetic_energy": "H 88%", "motion": "turns H₂O groups"}, {"frequency_cm-1": 914, "symmetry": "B1 (∥ a)", "relative_intensity": 1, "raman_active": true, "kinetic_energy": "H 97%", "motion": "turns H₂O groups"}, {"frequency_cm-1": 917, "symmetry": "A2", "relative_intensity": null, "raman_active": true, "kinetic_energy": "H 97%", "motion": "turns H₂O groups"}, {"frequency_cm-1": 936, "symmetry": "A2", "relative_intensity": null, "raman_active": true, "kinetic_energy": "H 93%", "motion": "turns H₂O groups"}, {"frequency_cm-1": 943, "symmetry": "B1 (∥ a)", "relative_intensity": 1, "raman_active": true, "kinetic_energy": "H 95%", "motion": "turns H₂O groups"}, {"frequency_cm-1": 958, "symmetry": "A1 (∥ c)", "relative_intensity": 5, "raman_active": true, "kinetic_energy": "H 92%", "motion": "turns H₂O groups"}, {"frequency_cm-1": 965, "symmetry": "B1 (∥ a)", "relative_intensity": 6, "raman_active": true, "kinetic_energy": "H 93%", "motion": "turns H₂O groups"}, {"frequency_cm-1": 966, "symmetry": "A2", "relative_intensity": null, "raman_active": true, "kinetic_energy": "H 91%", "motion": "turns H₂O groups"}, {"frequency_cm-1": 967, "symmetry": "A1 (∥ c)", "relative_intensity": 0, "raman_active": true, "kinetic_energy": "H 95%", "motion": "turns H₂O groups"}, {"frequency_cm-1": 969, "symmetry": "B2 (∥ b)", "relative_intensity": 4, "raman_active": true, "kinetic_energy": "H 88%", "motion": "turns H₂O groups"}, {"frequency_cm-1": 973, "symmetry": "B2 (∥ b)", "relative_intensity": 0, "raman_active": true, "kinetic_energy": "H 94%", "motion": "turns H₂O groups"}, {"frequency_cm-1": 981, "symmetry": "B1 (∥ a)", "relative_intensity": 1, "raman_active": true, "kinetic_energy": "H 96%", "motion": "turns H₂O groups"}, {"frequency_cm-1": 984, "symmetry": "A2", "relative_intensity": null, "raman_active": true, "kinetic_energy": "H 98%", "motion": "turns H₂O groups"}, {"frequency_cm-1": 990, "symmetry": "B2 (∥ b)", "relative_intensity": 0, "raman_active": true, "kinetic_energy": "H 96%", "motion": "turns H₂O groups"}, {"frequency_cm-1": 996, "symmetry": "A1 (∥ c)", "relative_intensity": 3, "raman_active": true, "kinetic_energy": "H 95%", "motion": "turns H₂O groups"}, {"frequency_cm-1": 1014, "symmetry": "A1 (∥ c)", "relative_intensity": 0, "raman_active": true, "kinetic_energy": "H 94%", "motion": "turns H₂O groups"}, {"frequency_cm-1": 1026, "symmetry": "B2 (∥ b)", "relative_intensity": 3, "raman_active": true, "kinetic_energy": "H 90%", "motion": "turns H₂O groups"}, {"frequency_cm-1": 1673, "symmetry": "B1 (∥ a)", "relative_intensity": 0, "raman_active": true, "kinetic_energy": "H 94%", "motion": "bends H₂O groups"}, {"frequency_cm-1": 1677, "symmetry": "A1 (∥ c)", "relative_intensity": 0, "raman_active": true, "kinetic_energy": "H 94%", "motion": "bends H₂O groups"}, {"frequency_cm-1": 1679, "symmetry": "B2 (∥ b)", "relative_intensity": 0, "raman_active": true, "kinetic_energy": "H 94%", "motion": "bends H₂O groups"}, {"frequency_cm-1": 1681, "symmetry": "A2", "relative_intensity": null, "raman_active": true, "kinetic_energy": "H 94%", "motion": "bends H₂O groups"}, {"frequency_cm-1": 1690, "symmetry": "A2", "relative_intensity": null, "raman_active": true, "kinetic_energy": "H 94%", "motion": "bends H₂O groups"}, {"frequency_cm-1": 1693, "symmetry": "B2 (∥ b)", "relative_intensity": 4, "raman_active": true, "kinetic_energy": "H 94%", "motion": "bends H₂O groups"}, {"frequency_cm-1": 1699, "symmetry": "B1 (∥ a)", "relative_intensity": 3, "raman_active": true, "kinetic_energy": "H 94%", "motion": "bends H₂O groups"}, {"frequency_cm-1": 1700, "symmetry": "A1 (∥ c)", "relative_intensity": 1, "raman_active": true, "kinetic_energy": "H 94%", "motion": "bends H₂O groups"}, {"frequency_cm-1": 1714, "symmetry": "B2 (∥ b)", "relative_intensity": 0, "raman_active": true, "kinetic_energy": "H 94%", "motion": "bends H₂O groups"}, {"frequency_cm-1": 1714, "symmetry": "A1 (∥ c)", "relative_intensity": 0, "raman_active": true, "kinetic_energy": "H 94%", "motion": "bends H₂O groups"}, {"frequency_cm-1": 1731, "symmetry": "A1 (∥ c)", "relative_intensity": 0, "raman_active": true, "kinetic_energy": "H 94%", "motion": "bends H₂O groups"}, {"frequency_cm-1": 1738, "symmetry": "B2 (∥ b)", "relative_intensity": 0, "raman_active": true, "kinetic_energy": "H 94%", "motion": "bends H₂O groups"}, {"frequency_cm-1": 2918, "symmetry": "A2", "relative_intensity": null, "raman_active": true, "kinetic_energy": "H 92%", "motion": "stretches O–H"}, {"frequency_cm-1": 2919, "symmetry": "B1 (∥ a)", "relative_intensity": 73, "raman_active": true, "kinetic_energy": "H 92%", "motion": "stretches O–H"}, {"frequency_cm-1": 2950, "symmetry": "A2", "relative_intensity": null, "raman_active": true, "kinetic_energy": "H 91%", "motion": "stretches O–H antisymmetrically"}, {"frequency_cm-1": 2951, "symmetry": "B1 (∥ a)", "relative_intensity": 0, "raman_active": true, "kinetic_energy": "H 91%", "motion": "stretches O–H antisymmetrically"}, {"frequency_cm-1": 2976, "symmetry": "A1 (∥ c)", "relative_intensity": 18, "raman_active": true, "kinetic_energy": "H 92%", "motion": "stretches O–H"}, {"frequency_cm-1": 2977, "symmetry": "B1 (∥ a)", "relative_intensity": 66, "raman_active": true, "kinetic_energy": "H 93%", "motion": "stretches O–H"}, {"frequency_cm-1": 2991, "symmetry": "A2", "relative_intensity": null, "raman_active": true, "kinetic_energy": "H 93%", "motion": "stretches O–H"}, {"frequency_cm-1": 2991, "symmetry": "B2 (∥ b)", "relative_intensity": 27, "raman_active": true, "kinetic_energy": "H 92%", "motion": "stretches O–H"}, {"frequency_cm-1": 3019, "symmetry": "A1 (∥ c)", "relative_intensity": 90, "raman_active": true, "kinetic_energy": "H 94%", "motion": "stretches O–H"}, {"frequency_cm-1": 3030, "symmetry": "B2 (∥ b)", "relative_intensity": 17, "raman_active": true, "kinetic_energy": "H 94%", "motion": "stretches O–H"}, {"frequency_cm-1": 3041, "symmetry": "A1 (∥ c)", "relative_intensity": 29, "raman_active": true, "kinetic_energy": "H 94%", "motion": "stretches O–H"}, {"frequency_cm-1": 3075, "symmetry": "B2 (∥ b)", "relative_intensity": 33, "raman_active": true, "kinetic_energy": "H 94%", "motion": "stretches O–H"}, {"frequency_cm-1": 3079, "symmetry": "A2", "relative_intensity": null, "raman_active": true, "kinetic_energy": "H 95%", "motion": "stretches O–H"}, {"frequency_cm-1": 3095, "symmetry": "B1 (∥ a)", "relative_intensity": 2, "raman_active": true, "kinetic_energy": "H 95%", "motion": "stretches O–H"}, {"frequency_cm-1": 3101, "symmetry": "A1 (∥ c)", "relative_intensity": 9, "raman_active": true, "kinetic_energy": "H 95%", "motion": "stretches O–H symmetrically"}, {"frequency_cm-1": 3113, "symmetry": "B2 (∥ b)", "relative_intensity": 100, "raman_active": true, "kinetic_energy": "H 94%", "motion": "stretches O–H"}, {"frequency_cm-1": 3113, "symmetry": "A1 (∥ c)", "relative_intensity": 6, "raman_active": true, "kinetic_energy": "H 93%", "motion": "stretches O–H"}, {"frequency_cm-1": 3151, "symmetry": "B2 (∥ b)", "relative_intensity": 0, "raman_active": true, "kinetic_energy": "H 95%", "motion": "stretches O–H"}, {"frequency_cm-1": 3165, "symmetry": "B1 (∥ a)", "relative_intensity": 40, "raman_active": true, "kinetic_energy": "H 94%", "motion": "stretches O–H"}, {"frequency_cm-1": 3172, "symmetry": "A2", "relative_intensity": null, "raman_active": true, "kinetic_energy": "H 94%", "motion": "stretches O–H"}, {"frequency_cm-1": 3251, "symmetry": "A1 (∥ c)", "relative_intensity": 7, "raman_active": true, "kinetic_energy": "H 96%", "motion": "stretches O–H symmetrically"}, {"frequency_cm-1": 3259, "symmetry": "B2 (∥ b)", "relative_intensity": 7, "raman_active": true, "kinetic_energy": "H 95%", "motion": "stretches O–H"}, {"frequency_cm-1": 3525, "symmetry": "A1 (∥ c)", "relative_intensity": 7, "raman_active": true, "kinetic_energy": "H 94%", "motion": "stretches O–H"}, {"frequency_cm-1": 3528, "symmetry": "B2 (∥ b)", "relative_intensity": 13, "raman_active": true, "kinetic_energy": "H 94%", "motion": "stretches O–H"}]}, "ground_state": {"method": "r²SCAN+rVV10", "program": "dft", "energy_above_hull_meV_per_atom": 0, "magnetic_order": "none"}, "notes_on_the_results": {"notes": ["The second strongest line, at 3019 cm⁻¹, is 90% as strong as the strongest, so a small error could make them change places.", "The Born charges, as means over directions and each element's atoms, are 1.62 for Tl, 2.07 for Mg, 0.71 for H, 3.22 for As and −1.55 for O. A line's dipole needn't follow from the mean Born charges, since their principal values run from 0.20 to 1.64 for H and from −2.45 to −1.05 for O.", "The polar mode at 27 cm⁻¹ is so soft that a small error in the forces would move it far.", "The lowest vibration at Γ, at 17i cm⁻¹, is too near zero to tell whether the crystal would distort.", "A proton lies in a short hydrogen bond, which harmonic vibrations describe poorly."]}, "run_times": {"this_property": ["r²SCAN+rVV10 finite-difference Γ-point phonons with their ground state (50 atoms, 24 k-points): 17 min on 16 vCPUs (Intel Xeon).", "r²SCAN DFPT permittivity and Born charges with their ground state (50 atoms, 24 k-points, further k-points of its own for the field's response): 22 s on 16 vCPUs (AMD EPYC).", "Together these used 4.7 vCPU-hours."]}}